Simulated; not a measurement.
{"formula": "HgZnI2", "space_group": "Cmme", "property": "relaxed structure and formation energy", "method": {"name": "r²SCAN+rVV10", "program": "our DFT code"}, "notes": ["A learned potential took the relaxation's first steps, and DFT finished it. No distortion of lower symmetry was looked for, except any that an order of spins or orbitals brings, so the crystal may be unstable against one.", "The values with spin–orbit coupling rest on a further run, with no atom moved. All the others leave it out. In our tests on six compounds, our DFT code and VASP differed by 0.01 eV per atom on average in the coupling's effect on the formation energy.", "The hull is built from a list of measured and predicted phases of these elements, in the same method. Most of those were relaxed by a learned potential and then loosely by DFT, which in a few left the potential's cell as it was.", "The formation energy is relative to solid Hg, hcp Zn and solid I₂.", "Our list of phases has no other structure of this formula, so none was compared.", "The gap of a halide in r²SCAN+rVV10 is typically 25 to 35% too narrow, by our tests.", "With spin–orbit coupling a gap in r²SCAN+rVV10 is usually too narrow, so it needn't be nearer the real one than the gap without."], "values": {"formation_energy_eV_per_atom": -0.403, "energy_above_hull_meV_per_atom": 101, "cohesive_energy_eV_per_atom": 1.74, "band_gap_eV": 2.1, "gap_is_direct": true, "least_direct_gap_eV": 2.1, "density_g_per_cm3": 5.88, "volume_Å3_per_atom": 36.69, "magnetic_order": "none", "formation_energy_with_spin_orbit_eV_per_atom": -0.37, "band_gap_with_spin_orbit_eV": 1.97, "least_direct_gap_with_spin_orbit_eV": 1.97, "dimensions_of_bonding": 3, "is_polar": false, "nearest_neighbours_Å": {"Zn–I": 2.62, "Hg–I": 3.76}, "neighbours": {"Hg": "8 I (2 at 3.76, 2 at 3.88 and 4 at 3.91 Å) [HgI₈ cube]", "Zn": "4 I at 2.62 Å [ZnI₄ tetrahedron, angles 104 to 114°]", "I": "2 Zn at 2.62 Å (76° apart) and 4 Hg (1 at 3.76, 1 at 3.88 and 2 at 3.91 Å)"}, "shortest_distances_of_other_pairs_Å": {"Zn–Zn": 3.24}, "lowest_mixture_of_other_formulas": [{"formula": "ZnI2", "space_group": "I4_1/acd", "share_of_atoms": 0.75, "formation_energy_eV_per_atom": -0.673, "structure_is_from": "the Materials Project"}, {"formula": "Hg", "share_of_atoms": 0.25}], "energy_above_that_mixture_meV_per_atom": 101}, "structure": {"cell": {"a": 6.488, "b": 14.403, "c": 6.282}, "sites": [["Hg", "4g", 0, 0.25, 0.2758], ["Zn", "4a", 0.25, 0, 0], ["I", "8m", 0, 0.0993, 0.7637]], "relaxed_in": "r²SCAN+rVV10", "before_relaxation": {"source": "a calculated one from the Alexandria database", "space_group": "Cmme", "cell": {"a": 6.739, "b": 15.93, "c": 6.952}, "sites": [["Hg", "4g", 0, 0.25, 0.3336], ["Zn", "4a", 0.25, 0, 0], ["I", "8m", 0, 0.0916, 0.7929]]}}, "notes_on_the_results": {"notes": ["Through its 8 I, Hg shares faces with 4 Hg, edges with 4 Hg and 4 Zn, and corners with 8 Zn. Through its 4 I, Zn shares edges with 4 Hg and 2 Zn, and corners with 8 Hg.", "The crystal's strongest bonds, judged by their lengths, formed chains before its relaxation, and now form a three-dimensional network. A bond that joins them, Hg–I, has shortened from 4.07 to 3.76 Å.", "No moments survive from a start with parallel spins.", "The band gap is direct, at the zone-boundary point k = (0, 1, 0). Here k is in the reciprocal axes of the conventional cell."], "on_the_method": {"known_error": "On compounds with a large volume per atom in our tests, it missed measured formation enthalpies by 0.06 eV per atom and volumes by 1.7% on average. Its competing phases and elements may have used any of our builds. Put on one zero, their energies agreed within 0.13 meV per atom in nine of ten, but about one magnetic run in fifty ended in another state."}}, "run_times": {"relaxation_and_ground_state": ["The learned potential PET-MAD, first guess at the structure, which DFT may not use (8 atoms): 12 s on 4 vCPUs (AMD EPYC).", "Our DFT code, r²SCAN+rVV10 single point, 2 runs (8 atoms): 9 s (24 k-points) and 19 s (36 k-points, spin-polarised) on 4 vCPUs (Intel Xeon).", "Our DFT code, r²SCAN+rVV10 relaxation, 2 runs (8 atoms, 36 k-points): 13 s (2 steps) and 30 s (8 steps) on 4 vCPUs (Intel Xeon).", "Our DFT code, r²SCAN+rVV10 relaxation (8 atoms, 128 k-points, 6 steps): 16 s on 16 vCPUs (Intel Xeon).", "Our DFT code, r²SCAN+rVV10 single point with band energies (8 atoms, 36 k-points, bands at 63 k-points): 8 s on 16 vCPUs (Intel Xeon).", "Our DFT code, r²SCAN+rVV10 single point with band energies (8 atoms, 36 k-points, bands at 14 k-points): 13 s on 4 vCPUs (Intel Xeon).", "Our DFT code, r²SCAN+rVV10+SOC single point with band energies, 2 runs (8 atoms, 24 k-points): 8 s (bands at 12 k-points) and 15 s (with a search for the band edges over many further k-points) on 16 vCPUs (Intel Xeon).", "Together these used 19 vCPU-minutes."]}}